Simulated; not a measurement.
{"formula": "Ca2Pd4As3P", "space_group": "P-4m2", "property": "orbital make-up of the electronic states", "method": {"name": "r²SCAN, with Löwdin's projections of the states", "program": "our DFT code", "known_error": "In our tests on 61 crystals, our DFT code and VASP agreed within 0.05 eV on a centre and 1 point on a share nine times in ten, but another choice of orbitals often changes a share by 10 to 60% of itself, and typically moves a centre by 0.1 eV, or by 0.3 for an early metal's d and 0.7 for a metal's p."}, "notes": ["Our DFT code projects the states on free atoms' orbitals, made orthogonal by Löwdin's method, and our own script averages over energy, so counts and shares are approximate.", "A shell's centre is the mean energy of the middle 80% of its filled states, over all its element's atoms, and its marks are the means around their 10% and 90% points. Its count includes its share of the bonds, so a formally empty shell has one too.", "Energies are from the Fermi level, and states are counted down to −12 eV, or −17 for As 4s, As 4p and P 3p. A shell may have gaps between its marks, so its centre is a mean and needn't be a level. Weight in a distant band can pull a mark far out, and the centre too.", "Densities of states are of both spins, and are converged to about 5%, except beside narrow peaks and in dips. Those at the Fermi level are averaged over about 0.1 eV, so beside a steep edge they take in its tail.", "The rest of the states lies in shells that aren't named, such as most elements' outer s, or in no orbital, as between the atoms. Most metals' empty p shells aren't projected on, so their neighbours' counts and shares take in part of that weight.", "The empty d shell of Ca is projected on for the shares, and not for the counts.", "The d shell of Ca is wide enough to take in part of the neighbours' states, so its weight at the Fermi level can be too high."], "structure": {"cell": {"a": 4.331, "c": 9.964}, "sites": [["Ca", "2g", 0, 0.5, 0.2545], ["Pd", "1a", 0, 0, 0], ["Pd", "1b", 0.5, 0.5, 0], ["Pd", "2g", 0, 0.5, 0.6181], ["As", "1c", 0.5, 0.5, 0.5], ["As", "2g", 0, 0.5, 0.8637], ["P", "1d", 0, 0, 0.5]], "relaxed_in": "r²SCAN", "starting_structure": "a calculated one from the Alexandria database"}, "values": {"filled_shells": {"Pd 4d": {"electrons_per_atom": 9.3, "centre_eV": -3.59, "lower_mark_eV": -5.5, "upper_mark_eV": -1.6}, "As 4s": {"electrons_per_atom": 1.7, "centre_eV": -11.45, "lower_mark_eV": -12.6, "upper_mark_eV": -4.8}, "As 4p": {"electrons_per_atom": 3.8, "centre_eV": -3.73, "lower_mark_eV": -5.9, "upper_mark_eV": -0.6}, "P 3p": {"electrons_per_atom": 3.8, "centre_eV": -3.85, "lower_mark_eV": -6.5, "upper_mark_eV": -0.8}}, "states_at_the_fermi_level_per_eV_per_atom": 0.42, "mean_states_per_eV_per_atom_in_ranges_from_the_fermi_level": {"−1.5 to 0 eV": 0.54, "−0.3 to 0 eV": 0.54, "0 to 0.3 eV": 0.34, "0 to 1.5 eV": 0.34}, "shares_at_the_fermi_level_percent": {"As 4p": 36, "Pd 4d": 32, "Ca 3d": 13, "P 3p": 7, "As 4s": 3, "the rest": 9}, "states_at_the_fermi_level_per_eV_per_atom_of_its_element": {"Ca 3d": 0.26, "Pd 4d": 0.33, "As 4s": 0.039, "As 4p": 0.5, "P 3p": 0.3}}, "ground_state": {"method": "r²SCAN", "program": "our DFT code", "energy_above_hull_meV_per_atom": 61, "magnetic_order": "none"}, "notes_on_the_results": {"notes": ["Within 1.5 eV of the Fermi level the density of states, per eV and atom and averaged over about 0.1 eV, is highest (0.62) at −0.55 eV. Within 1.5 eV of the Fermi level it is lowest (0.26) at the upper end of that range."]}, "run_times": {"this_property": ["Our DFT code, r²SCAN single point with density of states, 2 runs (10 atoms, 256 k-points, 1,575-point k-mesh for the density of states): 28 to 32 s each on 16 vCPUs (AMD EPYC).", "Of these, the runs added for the analysis of the shells (methods run: r²SCAN) used 7.5 vCPU-minutes.", "Of these, the runs added for the analysis of the Fermi level (methods run: r²SCAN) used 8.5 vCPU-minutes.", "A calculation may also rest on runs that weren't added for it."]}}